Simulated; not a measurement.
{"formula": "Ni2HfGa", "space_group": "Fm-3m", "property": "relaxed structure and ground state", "method": {"name": "r²SCAN+D3", "program": "dft", "in_general": "The crystal is relaxed with density functional theory in a plane-wave PAW code, using r²SCAN+D3, with spin. That is r²SCAN, a meta-GGA functional, with the D3(BJ) correction for dispersion forces. DFT starts from a learned potential's guess (PET-MAD or PET-OMat) where that lies near the starting structure, and from the starting structure too where the guess goes far. A few collinear magnetic orders are tried wherever a moment survives, and the relaxation keeps the starting symmetry unless such an order lowers it. All this is at 0 K, for perfectly ordered crystals, without zero-point energy, spin–orbit coupling or a Hubbard U. D3 adds an attraction between pairs of atoms, whose strength goes by their elements and their numbers of neighbours. It is used with Becke–Johnson damping and without its three-body term. D4 has one, but its pair terms differ too, since they depend on charges and have other fitted numbers. In the binding between layers, chains or molecules, that difference outweighed the triples in about half of 38 crystals that we compared. For some elements the pairs' strength can change abruptly with the number of neighbours, which put steps of up to 75 meV per atom in the energies of their measured crystals as we scaled the cells. Such steps turned up with Cr, Mn, Fe, Co, Ni, Ge, Mo, Tc, Ru, Pd, In, Sn, W, Re, Tl and Pb, though seldom with some of them."}, "notes": ["The dispersion term of r²SCAN+D3 can change abruptly with an atom's number of neighbours. As we scaled measured crystals' cells, this put steps of up to 15 meV per atom in the energies of some with Ni. We didn't check this crystal or its elements' references for such a step. One could make its cell and energy wrong."], "values": {"volume_Å3_per_atom": 13.47, "density_g_per_cm3": 11.27, "formation_energy_eV_per_atom": -0.573, "band_gap_eV": 0.0, "magnetic_order": "none"}, "structure": {"cell": {"a": 5.995}, "sites": [["Ni", "8c", 0.25, 0.25, 0.25], ["Hf", "4a", 0, 0, 0], ["Ga", "4b", 0.5, 0.5, 0.5]], "relaxed_in": "r²SCAN+D3", "starting_structure": "a measured one from the Crystallography Open Database", "before_relaxation": {"space_group": "Fm-3m", "cell": {"a": 6.045}, "sites": [["Ni", "8c", 0.25, 0.25, 0.25], ["Hf", "4a", 0, 0, 0], ["Ga", "4b", 0.5, 0.5, 0.5]]}}, "measured": ["Measured at an unlisted temperature: a = 6.045 Å (Materials Letters 1, 90, 1983; COD 1523077). The relaxed volume is 2.5% smaller."], "notes_on_the_results": {"notes": ["Relaxed Ni₂HfGa: space group Fm-3m, 4 atoms in the primitive cell, 13.47 Å³ per atom, 11.27 g/cm³", "Neighbours: Ni has 4 Hf at 2.60 Å, 4 Ga at 2.60 Å and 6 Ni at 3.00 Å. Hf has 8 Ni at 2.60 Å and 6 Ga at 3.00 Å. Ga has 8 Ni at 2.60 Å and 6 Hf at 3.00 Å.", "Formation energy: −0.573 eV per atom, from ferromagnetic fcc Ni (space group Fm-3m), hcp Hf (space group P6_3/mmc) and α-Ga (space group Cmce).", "Magnetism: no moments. No lower state came from starting with parallel or opposed spins.", "Band gap (r²SCAN+D3): none, so it is a metal. The density of states at the Fermi level, averaged over about 0.1 eV, is 0.68 per eV per atom."]}, "run_times": {"this_calculation": ["r²SCAN+D3 single point, 16 runs: from 4 s (4 atoms, 9×9×9 k-mesh, light settings) to 30 s (8 atoms, 432 k-points, spin-polarised, light settings) on 4 vCPUs, summing to 2.9 min.", "r²SCAN+D3 relaxation, 2 runs (4 atoms): 7 s (9×9×9 k-mesh, 5 steps) and 29 s (16×16×16 k-mesh, 4 steps) on 4 vCPUs.", "r²SCAN+D3 single point with band energies (4 atoms, 9×9×9 k-mesh, bands at 145 k-points): 8 s on 4 vCPUs (AMD EPYC).", "s-dftd3, D3 dispersion energies at several volumes (4 atoms): 1 s on 4 vCPUs (AMD EPYC).", "Together these used 15 vCPU-minutes."]}}